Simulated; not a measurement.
{"molecule": "InCl2(OH)", "what": "The cross section and rate for the ionisation of dichloro(hydroxo)indium by electrons, with its polarisability, in the gas", "formula": "HCl2InO", "ligands": {"OH": "hydroxo"}, "about": "Each species is calculated as one molecule in vacuum, in its lowest form found. Molecules are chosen to fill series, and some have never been made.", "series": ["The ions of MCl2(OH), in the gas", "The ions of In(OH)X2, in the gas", "The ions of InCl2X, in the gas", "The ions of InClₙ(OH), in the gas", "The ions of InCl₃₋ₙ(OH)ₙ, in the gas"], "method": {"structure": "The lowest form found of the neutral, a singlet, from starts that the learned potential OrbMol-v2 proposed. It was relaxed in ωB97X-D3(BJ), in PySCF.", "cross_section": "The binary-encounter-Bethe (BEB) model of Kim and Rudd (Phys. Rev. A 50, 3954), a formula with no fitted constant, on the binding and kinetic energies of Hartree–Fock orbitals from PySCF 2.15.1. Those are in def2-TZVP. The level with the largest share (85%) of the orbital that ωB97X-D3(BJ)'s ion lacks is moved to ωB97M-V's vertical ionisation energy, as is any that lies above that, and the others keep Hartree–Fock's energies, which are often too deep. The rates depend strongly on those levels, so they're rougher than the peak. It's the total over all the ions that a collision gives, but leaves out excitation followed by autoionisation. Orbitals of like energies are listed together. Atoms beyond Ne have that basis uncontracted, and SBKJC core potentials, after Huo and Kim (Chem. Phys. Lett. 319, 576). Ionisation from those cores is left out.", "on_G₀W₀'s_levels": "The same sum, on ωB97X-D3(BJ)'s orbitals in that basis, with their binding energies from PySCF's G₀W₀ (density-fitted, by analytic continuation), and with no level moved. Each estimates a band of the photoelectron spectrum, without spin–orbit coupling, though beyond about 20 eV a real band often breaks up into satellites. Levels that DFT puts deeper than 40 eV only keep DFT's energies, and are marked so. A level's make-up is Löwdin's, in the free atoms' orbitals.", "dipole_and_polarisability": "ωB97M-V without its VV10 term, in PySCF, with all electrons in x2c-TZVPPall and diffuse functions. The polarisability is the electronic part alone, from the dipole in small static fields."}, "checks_against_measurements": ["On 13 measured peak cross sections of main-group molecules (etchants, CO2 and halides of Si, Ga, Ge and Sn), BEB on Hartree–Fock's levels is off by a mean of 1.54 Å² (20.6%), and it misses the limits that were set beforehand (20% in values, 50% in their differences, and 85% of those with the right sign). Its mean signed error is -9.8%, and its largest is 3.71 Å². Its differences between related molecules are 38% off, and 10 of the 11 that are clearly not zero have the right sign. On those 13, BEB on G₀W₀'s levels is off by 22.7%, and misses the limits too. On 7 more (alcohols, oxides of nitrogen and C2H2), which are too few to judge, the two are off by 12.5% and 20.6%, or 16.1% and 19.5% with a rough value for SiMe4.", "The rates, and the cross sections away from the peak, aren't checked.", "On 240 measured photoelectron bands up to 20 eV, of 50 small closed-shell molecules with no metal (matched in order), G₀W₀ is off by a mean of 0.24 eV (1.6%) and at most 1.0 eV, which passes the limit of 3% that was set beforehand. On 58 measured first bands of closed shells, many with heavy atoms, G₀W₀ is off by a mean of 0.15 eV (1.3%) and at most 0.5 eV, which passes the limit of 3% that was set beforehand. Radicals' aren't checked.", "On 16 measured polarisabilities (of hydrides, halides, three metallocenes and OsO4), ωB97M-V is off by a mean of 0.31 Å³ (3.6%), which passes the limit of 6% that was set beforehand, as do its trends. It had no case like this one, so this counts as unchecked."], "vertical_ionisation_energy_eV": {"ωB97M-V": 11.69, "PBE0-D3(BJ)": 11.2, "r²SCAN-D4": 10.88, "B2GP-PLYP-D3(BJ)": 11.82, "CCSD(T)": 11.77}, "Hartree–Fock_orbitals_[binding_eV,kinetic_eV,electrons]": [[12.6, 27.6, 2, "moved to the ionisation energy"], [12.7, 30.6, 2, "moved to the ionisation energy"], [12.8, 23.8, 2], [13.0, 28.2, 2], [13.5, 30.6, 2], [13.8, 52.6, 2], [14.1, 36.9, 2], [15.7, 33.8, 2], [18.0, 50.0, 2], [28.5, 60.0, 4], [29.8, 121.3, 6], [30.8, 76.9, 4], [35.9, 73.3, 2], [99.3, 89.6, 6], [146.5, 59.6, 2], [559.5, 794.5, 2]], "BEB_cross_section_Å²": {"12 eV": 0.0581, "15 eV": 1.19, "20 eV": 3.77, "30 eV": 7.18, "50 eV": 10.3, "70 eV": 11.1, "100 eV": 11.0, "200 eV": 9.07, "500 eV": 5.54, "1000 eV": 3.42}, "its_peak": {"eV": 80, "Å²": 11.2}, "BEB_rate_coefficient_for_Maxwellian_electrons_m³_per_s": {"kT = 2 eV": {"value": 1.5e-16, "with_the_methods'_highest_and_lowest_ionisation_energies": [1.5e-16, 2.1e-16]}, "kT = 3 eV": {"value": 1.6e-15, "with_the_methods'_highest_and_lowest_ionisation_energies": [1.6e-15, 2e-15]}, "kT = 5 eV": {"value": 1.3e-14, "with_the_methods'_highest_and_lowest_ionisation_energies": [1.2e-14, 1.4e-14]}, "kT = 10 eV": {"value": 7.1e-14, "with_the_methods'_highest_and_lowest_ionisation_energies": [7.1e-14, 7.7e-14]}}, "on_G₀W₀'s_levels": {"G₀W₀_levels_[binding_eV,kinetic_eV,electrons,make-up]": [[11.8, 39.7, 2, "67% Cl 3p, 30% O 2p"], [11.9, 50.2, 2, "68% O 2p, 31% Cl 3p"], [12.0, 24.8, 4, "99% Cl 3p"], [12.6, 31.4, 2, "61% Cl 3p, 27% O 2p"], [12.6, 36.2, 2, "65% Cl 3p, 27% O 2p"], [13.1, 31.4, 2, "70% Cl 3p"], [14.8, 34.6, 2, "48% Cl 3p, 23% O 2p"], [16.8, 47.6, 2, "58% O 2p"], [24.6, 74.7, 4, "52% In 4d, 42% Cl 3s"], [26.2, 119.1, 6, "96% In 4d"], [26.5, 61.1, 4, "48% In 4d, 45% Cl 3s"], [30.8, 74.0, 2, "71% O 2s"], [86.8, 89.8, 6, "100% In 4p", "DFT's"], [129.9, 60.4, 2, "99% In 4s", "DFT's"], [523.2, 793.9, 2, "100% O 1s", "DFT's"]], "BEB_cross_section_Å²": {"12 eV": 0.0238, "15 eV": 1.54, "20 eV": 4.35, "30 eV": 8.09, "50 eV": 11.5, "70 eV": 12.3, "100 eV": 12.2, "200 eV": 9.98, "500 eV": 6.07, "1000 eV": 3.74}, "its_peak": {"eV": 78, "Å²": 12.4}, "BEB_rate_coefficient_for_Maxwellian_electrons_m³_per_s": {"kT = 2 eV": 1.9e-16, "kT = 3 eV": 2e-15, "kT = 5 eV": 1.5e-14, "kT = 10 eV": 8.1e-14}, "agreement": "Its first level, at 11.81 eV, is 1% above ωB97M-V's vertical ionisation energy without its spin–orbit shift. Its peak is 11% above that on Hartree–Fock's levels, and its rate at kT = 3 eV is 21% above theirs."}, "in_ωB97M-V": {"dipole_moment_D": 1.3, "mean_polarisability_Å³": 9.87}, "atoms_in_ωB97X-D3(BJ)_Å": "In 0.000 0.000 0.000; Cl -1.011 -1.933 0.672; Cl -1.228 1.922 -0.270; O 1.927 0.019 -0.349; H 2.243 0.884 -0.628", "run_times": ["ωB97X-D3(BJ) relaxations of a neutral species, with its vibrations, and its single points in four functionals and with spin–orbit coupling, and its ions at that structure, its Hartree–Fock orbitals and its dipole in small fields, in PySCF (5 atoms): 360 s on 4 vCPUs (AMD EPYC).", "ωB97X-D3(BJ) single points of a neutral and its cation, with the neutral's Hartree–Fock orbitals and G0W0 levels, in PySCF (5 atoms): 35 s on 4 vCPUs (AMD EPYC)."]}